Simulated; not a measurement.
{"material": "amorphous SiO₂/largely crystalline HfO₂ with an oxide layer of 50% Hg and 50% Sc", "family": "dipole layers between amorphous silica and largely crystalline hafnia", "design": {"dopant": "Sc", "codopant": "Hg", "share": 50}, "added_cations_1e14_per_cm2": {"Hg": 3.63, "Sc": 3.63}, "method": "Learned potentials made this structure. NEP89 quenched the two films, and PET-MAD relaxed them, and then, with every mass set to 25 u, melted the middle of the stack at 5000 K, held it at 3200 K for 4.5 ps, cooled it to 1400 K in 9 ps and then to 100 K, and relaxed it. r²SCAN at 500 eV (PAW, Γ point, dipole correction) then relaxed it for up to 12 steps, towards 0.12 eV/Å. Atoms tagged 0 stayed where the potentials put them, and those tagged 2 moved as one body. The undoped stacks' and crystalline oxides' values were calculated beforehand in the DFT code, with the same PAW files. A threshold shift is the vacuum step of a blank, which is the same stack with a layer of HfO₂, less this stack's.", "check_against_measurements": "This method missed its check: for six elements, differences between mean shifts were 0.32 V off, where 0.25 was allowed and predicting no change gives 0.44. That supports a large change's direction, and not its size. The other quantities are unchecked. No measured shift was compared for Hg. Measured with Sc alone, in other stacks: −0.05 V for a whole film of its oxide, with fixed charge taken out (Adachi et al., ECS Transactions 11(4), 157, 2007).", "limits": "There is no silicon channel, gate metal or fixed charge, and the layer was put at the interface by hand. The potentials have no explicit long-range electrostatics. PET-MAD's energies favour large dipoles more than r²SCAN's do, so it probably exaggerates differences between layers. The slab's free faces can set its gap. The melt's height is fixed by an assumed volume for each oxide, which the added thickness mostly repeats.", "note": "This is one small glass. Its step scatters from glass to glass by 0.6 to 1.2 V, depending on the layer, so only the mean of many is a prediction. A state's shares are as the DFT code divides it among the atoms, and another division would give other shares.", "zero_of_the_shifts": "The blank only adds HfO₂ to HfO₂, which should shift nothing, yet its vacuum step lies 0.26 ± 0.05 V from that of the stack with no layer, for an unknown cause. So the zero of these shifts is unsure by about that much, and those from the blank were mostly more negative than the measured ones.", "left_out_of_the_mean_because": "the gap was under 0.2 eV", "r2SCAN": {"vacuum_step_hafnia_less_silica_eV": -0.275, "slab_gap_eV": 0.04, "highest_filled_state_shares": {"O": 0.94, "Si": 0.0, "Hf": 0.03, "Hg": 0.02, "Sc": 0.01}, "lowest_empty_state_shares": {"O": 0.87, "Si": 0.0, "Hf": 0.02, "Hg": 0.09, "Sc": 0.01}, "threshold_shift_V": -0.179, "largest_force_left_eV_per_angstrom": 0.113, "dopants": {"Hg": {"effective_coordination_number": 2.72, "oxygen_bond_angstrom": 2.222, "share_of_its_oxygens_on_Si": 0.2, "share_of_its_oxygens_on_Hf": 0.8}, "Sc": {"effective_coordination_number": 5.17, "oxygen_bond_angstrom": 2.083, "share_of_its_oxygens_on_Si": 0.11, "share_of_its_oxygens_on_Hf": 0.89}}, "Si_O_Si_bridges": 42, "oxygens_on_one_Si": 11, "O_O_bonds": 0}, "structure_from_the_learned_potentials": {"cell_angstrom": [10.5, 10.5, 29.0], "elements": "O O Si Si Si O O O Si O O Si O O Si O Si O Si Si O O O O O Si O Si O O O O Si O Si Si O O Si O O O O Si O O O O O O Si O O Si O O O O O O Si O Si O Si Si O O O Si Si O O O O O O O Hf O O Hf O Hf O Hf Hf O Hf O Hf Hf O O Hf O O O Hf O O O O O O Hf O O Hf O O Hf O O Hf O Hf O Hf O Hf Hf Hf O Hf O Hf O O O Hf O O O O O O O O O Hf O O Hf O Hg Hg O Sc Sc O O Sc Hg O O O Sc Hg O O O", "tags": "111000111001100110111010000111100000001000100111101011110011111010111000221111211121221112211211222122211221112111112111122122111212121122111112111111111111111111", "positions_angstrom": [[5.0, 8.963, 10.495], [9.201, 0.789, 10.689], [0.695, 6.371, 11.033], [5.177, 0.056, 6.841], [10.236, 8.836, 7.227], [8.065, 0.122, 8.541], [4.844, 5.675, 14.861], [1.909, 10.094, 10.589], [4.761, 1.834, 14.17], [1.141, 4.42, 7.621], [4.697, 5.555, 5.661], [4.106, 4.439, 15.603], [8.073, 0.517, 13.12], [2.021, 5.082, 5.256], [1.091, 3.98, 6.055], [1.251, 7.775, 11.611], [3.776, 9.535, 14.415], [6.965, 6.523, 6.804], [9.064, 10.031, 9.669], [4.796, 4.908, 9.438], [1.122, 6.311, 9.431], [5.476, 10.496, 8.404], [8.001, 6.808, 9.157], [4.266, 1.364, 6.442], [8.49, 2.088, 6.812], [3.159, 6.142, 5.787], [2.283, 10.496, 5.471], [5.284, 10.486, 10.003], [1.138, 4.97, 11.694], [10.273, 2.549, 13.278], [4.911, 6.49, 9.751], [9.384, 10.019, 6.431], [2.674, 8.983, 5.985], [4.204, 9.258, 6.562], [2.622, 1.268, 6.455], [8.585, 3.684, 6.468], [8.774, 4.814, 7.648], [2.877, 6.382, 7.374], [2.407, 0.899, 9.735], [6.706, 0.15, 6.235], [2.934, 7.616, 5.103], [1.292, 8.655, 6.816], [0.579, 10.151, 12.853], [8.154, 0.487, 6.962], [1.854, 2.555, 5.876], [8.484, 8.896, 10.647], [3.2, 4.602, 9.246], [3.671, 0.652, 14.136], [5.423, 3.962, 10.569], [9.471, 7.399, 7.035], [6.188, 3.465, 11.935], [7.084, 4.106, 5.877], [6.869, 7.129, 11.425], [7.862, 1.106, 11.631], [6.541, 0.486, 10.858], [5.344, 9.094, 14.293], [10.009, 3.853, 5.622], [5.543, 4.683, 8.024], [2.908, 9.029, 13.105], [9.546, 6.497, 11.23], [8.291, 7.308, 10.652], [6.592, 4.733, 12.826], [1.676, 9.287, 12.073], [2.164, 1.002, 8.014], [5.27, 7.456, 10.986], [2.068, 5.464, 8.437], [7.58, 2.703, 11.575], [3.985, 0.97, 10.129], [4.622, 6.99, 12.356], [8.352, 6.4, 7.667], [6.032, 5.204, 6.551], [10.206, 9.215, 8.808], [9.341, 3.386, 22.253], [1.835, 10.247, 21.634], [6.794, 1.423, 18.412], [9.7, 7.367, 17.054], [2.786, 5.078, 16.311], [0.56, 5.278, 18.204], [3.277, 8.647, 22.082], [7.345, 9.09, 16.696], [10.236, 5.177, 20.408], [8.605, 8.707, 18.216], [9.919, 8.73, 23.897], [5.963, 3.838, 21.091], [1.865, 1.652, 23.559], [3.046, 1.61, 21.896], [7.161, 9.952, 14.84], [5.028, 5.871, 21.025], [8.7, 1.835, 17.962], [4.094, 3.429, 22.049], [8.652, 1.467, 22.048], [0.33, 0.101, 19.896], [10.393, 8.468, 19.624], [6.776, 4.803, 22.793], [5.88, 0.022, 20.885], [2.767, 3.11, 18.266], [9.732, 7.08, 22.012], [7.178, 7.793, 23.824], [5.903, 6.667, 22.872], [1.759, 10.218, 18.382], [9.846, 10.222, 21.757], [1.47, 3.602, 21.759], [1.946, 8.698, 23.713], [6.745, 1.995, 21.395], [2.159, 7.375, 17.91], [0.592, 6.973, 23.472], [1.689, 6.862, 21.774], [5.146, 3.903, 19.301], [5.981, 7.529, 19.847], [8.429, 3.81, 17.704], [1.858, 5.077, 23.782], [4.967, 2.125, 18.284], [9.316, 1.566, 20.133], [7.666, 5.674, 15.191], [10.165, 0.762, 14.247], [2.879, 8.234, 20.123], [8.685, 5.29, 22.014], [7.628, 6.89, 18.75], [1.139, 3.616, 19.63], [5.226, 2.398, 12.696], [1.209, 6.967, 19.714], [2.989, 5.223, 22.073], [0.477, 3.435, 23.453], [9.565, 10.46, 18.171], [8.348, 8.59, 22.419], [9.861, 1.47, 23.741], [3.408, 9.077, 17.986], [2.536, 5.177, 19.982], [6.039, 1.278, 14.992], [7.345, 10.383, 22.417], [1.904, 1.436, 17.292], [9.882, 5.261, 23.794], [0.29, 2.365, 18.168], [5.362, 8.438, 21.635], [7.387, 6.967, 21.434], [1.658, 1.71, 20.293], [3.907, 6.813, 23.134], [4.273, 0.071, 22.32], [3.848, 0.738, 17.355], [7.46, 9.182, 20.029], [6.136, 6.514, 13.595], [4.502, 1.389, 20.128], [7.718, 4.529, 20.339], [0.653, 10.32, 23.347], [0.204, 6.272, 14.742], [7.993, 3.558, 15.328], [0.051, 4.424, 13.882], [8.686, 1.624, 15.836], [8.913, 5.286, 18.817], [1.113, 6.276, 16.606], [3.874, 3.111, 14.724], [1.086, 1.138, 15.571], [9.141, 7.535, 15.119], [6.424, 6.298, 16.777], [7.498, 7.951, 14.024], [4.901, 6.804, 18.181], [5.074, 9.317, 19.177], [3.792, 5.031, 18.325], [1.477, 2.929, 10.843], [9.272, 9.557, 14.967], [3.293, 9.026, 15.898], [5.008, 3.915, 16.868]]}, "structure_after_r2SCAN": {"cell_angstrom": [10.5, 10.5, 29.0], "elements": "O O Si Si Si O O O Si O O Si O O Si O Si O Si Si O O O O O Si O Si O O O O Si O Si Si O O Si O O O O Si O O O O O O Si O O Si O O O O O O Si O Si O Si Si O O O Si Si O O O O O O O Hf O O Hf O Hf O Hf Hf O Hf O Hf Hf O O Hf O O O Hf O O O O O O Hf O O Hf O O Hf O O Hf O Hf O Hf O Hf Hf Hf O Hf O Hf O O O Hf O O O O O O O O O Hf O O Hf O Hg Hg O Sc Sc O O Sc Hg O O O Sc Hg O O O", "tags": "111000111001100110111010000111100000001000100111101011110011111010111000221111211121221112211211222122211221112111112111122122111212121122111112111111111111111111", "positions_angstrom": [[4.946, 9.101, 10.519], [9.21, 0.877, 10.606], [0.642, 6.448, 10.98], [5.177, 0.056, 6.841], [10.236, 8.836, 7.227], [8.065, 0.122, 8.541], [4.821, 5.792, 14.543], [1.855, 10.183, 10.52], [4.716, 2.0, 14.012], [1.141, 4.42, 7.621], [4.697, 5.555, 5.661], [4.044, 4.636, 15.336], [8.038, 0.761, 12.987], [2.021, 5.082, 5.256], [1.091, 3.98, 6.055], [1.122, 7.891, 11.519], [3.72, 9.694, 14.191], [6.965, 6.523, 6.804], [9.083, 10.059, 9.653], [4.786, 5.047, 9.392], [1.099, 6.331, 9.4], [5.476, 10.496, 8.404], [7.99, 6.884, 9.126], [4.266, 1.364, 6.442], [8.49, 2.088, 6.812], [3.159, 6.142, 5.787], [2.283, 10.496, 5.471], [5.243, 10.597, 9.981], [1.125, 5.085, 11.691], [10.282, 2.78, 12.988], [4.864, 6.661, 9.554], [9.384, 10.019, 6.431], [2.674, 8.983, 5.985], [4.204, 9.258, 6.562], [2.622, 1.268, 6.455], [8.585, 3.684, 6.468], [8.774, 4.814, 7.648], [2.877, 6.382, 7.374], [2.375, 1.001, 9.704], [6.706, 0.15, 6.235], [2.934, 7.616, 5.103], [1.292, 8.655, 6.816], [0.477, 10.281, 12.755], [8.154, 0.487, 6.962], [1.854, 2.555, 5.876], [8.504, 8.96, 10.676], [3.206, 4.656, 9.282], [3.679, 0.789, 13.788], [5.477, 4.268, 10.605], [9.471, 7.399, 7.035], [6.298, 3.688, 11.877], [7.084, 4.106, 5.877], [6.797, 7.204, 11.298], [7.854, 1.286, 11.465], [6.515, 0.626, 10.802], [5.275, 9.172, 14.07], [10.009, 3.853, 5.622], [5.543, 4.683, 8.024], [2.806, 9.106, 12.977], [9.49, 6.512, 11.192], [8.271, 7.377, 10.613], [6.817, 4.892, 12.819], [1.569, 9.391, 11.97], [2.164, 1.002, 8.014], [5.195, 7.557, 10.843], [2.068, 5.464, 8.437], [7.619, 2.885, 11.369], [3.956, 1.089, 10.102], [4.557, 7.028, 12.191], [8.352, 6.4, 7.667], [6.032, 5.204, 6.551], [10.206, 9.215, 8.808], [9.219, 3.823, 21.94], [1.714, 10.684, 21.321], [6.678, 1.707, 18.22], [9.572, 7.499, 17.018], [2.749, 5.362, 16.012], [0.406, 5.337, 17.753], [3.156, 9.084, 21.77], [7.378, 9.152, 16.323], [10.125, 5.701, 20.005], [8.561, 9.0, 18.112], [9.798, 9.167, 23.584], [5.842, 4.256, 20.805], [1.744, 2.089, 23.246], [2.925, 2.047, 21.583], [7.059, 10.136, 14.517], [4.888, 6.297, 20.701], [8.579, 2.163, 17.742], [3.973, 3.866, 21.736], [8.531, 1.904, 21.735], [0.229, 0.545, 19.588], [10.263, 8.892, 19.376], [6.655, 5.24, 22.48], [5.764, 0.441, 20.579], [2.651, 3.479, 17.986], [9.61, 7.517, 21.699], [7.057, 8.23, 23.511], [5.781, 7.104, 22.559], [1.629, 10.583, 18.098], [9.724, 10.659, 21.445], [1.349, 4.039, 21.446], [1.825, 9.135, 23.4], [6.638, 2.433, 21.066], [1.928, 7.701, 17.621], [0.471, 7.41, 23.16], [1.568, 7.299, 21.461], [5.024, 4.283, 19.016], [5.816, 7.917, 19.572], [8.174, 4.139, 17.459], [1.737, 5.514, 23.469], [4.881, 2.473, 17.999], [9.21, 2.03, 19.828], [7.495, 6.138, 15.136], [10.102, 1.055, 14.051], [2.765, 8.642, 19.802], [8.564, 5.727, 21.701], [7.406, 7.252, 18.464], [0.998, 4.008, 19.294], [5.329, 2.64, 12.64], [1.064, 7.358, 19.437], [2.868, 5.66, 21.76], [0.356, 3.872, 23.14], [9.37, 10.794, 17.89], [8.227, 9.027, 22.106], [9.74, 1.907, 23.428], [3.28, 9.378, 17.758], [2.382, 5.599, 19.645], [5.941, 1.377, 14.872], [7.224, 10.82, 22.104], [1.838, 1.788, 17.012], [9.76, 5.698, 23.481], [0.18, 2.597, 17.897], [5.241, 8.875, 21.322], [7.253, 7.382, 21.129], [1.552, 2.129, 19.983], [3.786, 7.25, 22.821], [4.152, 0.508, 22.008], [3.755, 1.073, 17.095], [7.367, 9.555, 19.762], [6.164, 6.737, 13.386], [4.362, 1.803, 19.844], [7.605, 4.971, 20.005], [0.532, 10.757, 23.034], [-0.044, 6.506, 14.561], [7.959, 4.026, 15.177], [-0.108, 4.664, 13.658], [8.685, 2.084, 15.593], [8.807, 5.737, 18.399], [1.025, 6.476, 16.321], [3.769, 3.23, 14.573], [1.068, 1.432, 15.282], [8.952, 7.793, 15.065], [6.06, 6.894, 16.487], [7.542, 8.237, 13.661], [4.594, 7.288, 17.917], [4.978, 9.728, 18.88], [3.666, 5.357, 18.048], [1.378, 2.959, 10.85], [9.187, 9.888, 14.902], [3.244, 9.287, 15.69], [4.956, 4.172, 16.605]]}, "run_times": ["melt and quench of 2 cells with the learned potential PET-MAD, 64 runs (162 atoms): 2,800 to 8,957 s each on 4 vCPUs (AMD EPYC, Intel Xeon).", "r²SCAN relaxation, 122 runs (162 atoms): 133 to 1,452 s each on 16 vCPUs (AMD EPYC, Intel Xeon).", "HSE06 single point, 2 runs (162 atoms): 422 to 810 s each on 16 vCPUs (AMD EPYC, Intel Xeon)."]}